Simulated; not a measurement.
{"formula": "Na2UTeO7", "space_group": "Ama2", "property": "spontaneous polarisation and its reversal", "method": {"name": "r²SCAN, by the Berry phase along a path from a relaxed non-polar structure, at 0 K", "program": "The DFT code, with our own scripts for that structure, the path, the branch and the barrier", "known_error": "In our tests on 22 ferroelectric phases, the polarisation at 0 K was typically 28% from the one measured at finite temperature and usually too high, by half or more in all five with barriers under 5 meV per atom. At worst it was 6.6 times the measured one in SrBi₂Ta₂O₉ and 3.5 times in Sn₂P₂S₆, or 1.9 and 2.3 times other published values, which we took up only after seeing those misses. No measurement tests the barrier or the field."}, "notes": ["The polarisation is the change from the reference, a non-polar structure halfway to the reversed crystal, on the one branch that the Berry phase follows over 6 points of a path from there to the crystal, which are interpolated and not relaxed. It is the charge that this route carries, and one that moves other atoms, or turns whole molecules, can give another size or the opposite sign.", "The reference was relaxed with its symmetry held, and is given with its own axes, origin and order of sites.", "The reference is the top of the path. Another route could be easier.", "The ideal field comes from the path's steepest slope of the energy against the polarisation, with the whole crystal turning over at once. Real crystals switch at far lower fields, by moving the walls between domains, if they don't break down first.", "References were sought only in the crystal's primitive cell. An antipolar order that needs a larger cell wasn't tried, and could lie far lower, even below the crystal.", "The tests that give the known error had no compound of U.", "The values leave out spin–orbit coupling.", "The remaining notes are on the crystal's structure and ground state.", "Where empty 5f levels set the gap, that in r²SCAN can be far narrower than a hybrid functional's, and we haven't tested it against measurement.", "With spin–orbit coupling a gap in r²SCAN is usually too narrow, so it needn't be nearer the real one than the gap without."], "caution": "Some of these results are doubtful; see the notes after them.", "structure": {"cell": {"a": 7.534, "b": 10.406, "c": 7.531}, "sites": [["Na", "4a", 0, 0, 0], ["Na", "4b", 0.25, 0.2305, 0.2621], ["U", "4b", 0.25, 0.2373, 0.75], ["Te", "4a", 0, 0, 0.5188], ["O", "4b", 0.25, 0.0532, 0.5262], ["O", "4b", 0.25, 0.1474, 0.964], ["O", "4b", 0.25, 0.3279, 0.5401], ["O", "8c", 0.0175, 0.371, 0.1955], ["O", "8c", 0.0457, 0.3786, 0.8363]], "relaxed_in": "r²SCAN", "starting_structure": "a calculated one from the Materials Project"}, "values": {"spontaneous_polarisation_μC_per_cm2": 4.7, "switching_barrier_upper_bound_meV_per_atom": 36.2, "polar_well_depth_upper_bound_meV_per_atom": 36.2, "ideal_switching_field_upper_bound_MV_per_cm": 150, "its_components_along_the_axes_μC_per_cm2": {"c": -4.7}, "quanta_between_branches_μC_per_cm2": {"c": 40.9}, "shifts_along_the_polarisation_Å": {"Na1": 0.1, "Na2": 0.01, "U": 0.1, "Te": -0.04, "O1": -0.1, "O2": 0.1, "O3": 0.07, "O4": -0.01, "O5": -0.03}, "reference_band_gap_eV": 2.1, "reference_energy_above_the_crystal_meV_per_atom": 36.2, "reference_structure": {"space_group": "Cccm", "cell": {"a": 7.527, "b": 10.238, "c": 7.691}, "sites": [["Na", "4a", 0, 0, 0.25], ["Na", "4e", 0.25, 0.25, 0], ["U", "4f", 0.25, 0.75, 0], ["Te", "4b", 0, 0.5, 0.25], ["O", "4d", 0, 0.5, 0], ["O", "8l", 0.0357, 0.8383, 0], ["O", "16m", 0.1811, 0.3711, 0.2611]]}}, "ground_state": {"method": "r²SCAN", "program": "dft", "energy_above_hull_meV_per_atom": 0, "magnetic_order": "none"}, "notes_on_the_results": {"notes": ["The shifts of the crystal's sites run from the reference to the crystal, and are measured from the mean of the O atoms. The largest shift in any direction is 0.56 Å, of O.", "The path has a gap at every point that was calculated.", "The search went on to far references, which take a large shear, or a shift of over 1.2 Å for some atom or 0.56 Å as a root mean square, but any that DFT was given couldn't be relaxed, or changed too far as it relaxed."]}, "run_times": {"this_property": ["r²SCAN relaxation, 4 runs (22 atoms): from 21 s (36 k-points, 4 steps) to 77 s (144 k-points, 5 steps) on 16 vCPUs (AMD EPYC), summing to 2.9 min.", "r²SCAN single point (22 atoms, 128 k-points): 36 s on 4 vCPUs (Intel Xeon).", "r²SCAN single point, 2 runs (22 atoms): 13 s (120 k-points) and 25 s (320 k-points) on 16 vCPUs (AMD EPYC).", "r²SCAN single point with band energies, 2 runs (22 atoms, 36 k-points): 9 s (bands at 28 k-points) and 12 s (bands at 53 k-points) on 16 vCPUs (AMD EPYC).", "r²SCAN single point with Berry-phase polarisation, 6 runs (22 atoms, 100 k-points): 85 s to 2.7 min each on 4 vCPUs, summing to 13 min.", "r²SCAN relaxation, unconverged, 2 runs (22 atoms, 36 k-points): 1.7 min (30 steps) and 3.8 min (40 steps) on 16 vCPUs (AMD EPYC).", "Together these used 3.4 vCPU-hours."]}}